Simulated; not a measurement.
{"formula": "CaAs2O6", "space_group": "P-31m", "property": "electric field gradients and quadrupole couplings", "method": {"name": "r²SCAN", "program": "dft", "known_error": "In our tests on 74 crystals, 83 quadrupole couplings of various elements lay typically 10% from the measured ones, and within 25% four times in five, though small ones can be far off."}, "notes": ["The gradients are for atoms at rest. Vzz is the tensor's principal value of largest size. A coupling is the size of eQVzz/h, for the isotope's tabulated quadrupole moment Q (Stone, IAEA, INDC(NDS)-0833, 2021).", "The remaining notes are on the crystal's structure and ground state.", "The gap in r²SCAN is typically 20 to 30% too narrow, by our tests."], "caution": "Some of these results are doubtful; see the notes after them.", "values": {"sites": {"Ca": {"Vzz_1e21_V_per_m2": -2.51, "asymmetry": 0.0, "isotope": "43Ca", "quadrupole_coupling_size_MHz": 2.48, "highest_NQR_line_MHz": 0.531}, "As": {"Vzz_1e21_V_per_m2": 1.34, "asymmetry": 0.0, "Vzz_axis": "along c", "isotope": "75As", "quadrupole_coupling_size_MHz": 10.1, "highest_NQR_line_MHz": 5.04}, "O": {"Vzz_1e21_V_per_m2": -11.3, "asymmetry": 0.86, "isotope": "17O", "quadrupole_coupling_size_MHz": 7.01, "highest_NQR_line_MHz": 1.9}}}, "structure": {"cell": {"a": 4.841, "c": 5.097}, "sites": [["Ca", "1a", 0, 0, 0], ["As", "2d", "1/3", "2/3", 0.5], ["O", "6k", 0.3769, 0, 0.2981]], "relaxed_in": "r²SCAN", "starting_structure": "a calculated one from the Materials Project"}, "ground_state": {"method": "r²SCAN", "program": "dft", "energy_above_hull_meV_per_atom": 0, "magnetic_order": "none"}, "notes_on_the_results": {"notes": ["By Löwdin's projections, As's p orbital along the axis of Vzz holds 0.65 electrons, and the two across it 0.66 each on average. These counts move charge from anions to cations, so they compare only between sites with like neighbours, and to about 0.03 electron. So small an imbalance says little about the gradient.", "Where the asymmetry is near 1, Vzz's sign and axis say little."]}, "run_times": {"this_property": ["r²SCAN single point with electric field gradients (9 atoms, 8×8×8 k-mesh): 5 s on 4 vCPUs (AMD EPYC).", "r²SCAN single point (9 atoms, 8×8×8 k-mesh): 10 s on 4 vCPUs (AMD EPYC).", "Together these used 60 vCPU-seconds."]}}